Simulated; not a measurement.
{"formula": "Ca2Pd3GeSi4", "space_group": "P-4m2", "property": "electric field gradients and quadrupole couplings", "method": {"name": "r²SCAN", "program": "our DFT code", "known_error": "In our tests on 74 crystals, 83 quadrupole couplings of various elements lay typically 10% from the measured ones, and within 25% four times in five, though small ones can be far off."}, "notes": ["The gradients are for atoms at rest. Vzz is the tensor's principal value of largest size. A coupling is the size of eQVzz/h, for the isotope's tabulated quadrupole moment Q (Stone, IAEA, INDC(NDS)-0833, 2021). A site's number counts its element's sites in the structure's order."], "caution": "Some of these results are doubtful; see the notes after them.", "values": {"sites": {"Ca": {"Vzz_1e21_V_per_m2": 1.8, "asymmetry": 0.41, "Vzz_axis": "along c", "isotope": "43Ca", "quadrupole_coupling_size_MHz": 1.77, "highest_NQR_line_MHz": 0.374}, "Pd1": {"Vzz_1e21_V_per_m2": -6.12, "asymmetry": 0.0, "isotope": "105Pd", "quadrupole_coupling_size_MHz": 97.7, "highest_NQR_line_MHz": 29.3}, "Pd2": {"Vzz_1e21_V_per_m2": -2.87, "asymmetry": 0.45, "isotope": "105Pd", "quadrupole_coupling_size_MHz": 45.8, "highest_NQR_line_MHz": 13.3}, "Ge": {"Vzz_1e21_V_per_m2": -8.55, "asymmetry": 0.0, "isotope": "73Ge", "quadrupole_coupling_size_MHz": 40.5, "highest_NQR_line_MHz": 6.75}, "Si1": {"Vzz_1e21_V_per_m2": -3.45, "asymmetry": 0.0}, "Si2": {"Vzz_1e21_V_per_m2": -3.26, "asymmetry": 0.0}, "Si3": {"Vzz_1e21_V_per_m2": 3.08, "asymmetry": 0.19}}}, "structure": {"cell": {"a": 4.114, "c": 10.418}, "sites": [["Ca", "2g", 0, 0.5, 0.2558], ["Pd", "1a", 0, 0, 0], ["Pd", "2g", 0, 0.5, 0.6271], ["Ge", "1b", 0.5, 0.5, 0], ["Si", "1c", 0.5, 0.5, 0.5], ["Si", "1d", 0, 0, 0.5], ["Si", "2g", 0, 0.5, 0.8567]], "relaxed_in": "r²SCAN", "starting_structure": "a calculated one from the Alexandria database"}, "ground_state": {"method": "r²SCAN", "program": "our DFT code", "energy_above_hull_meV_per_atom": 75, "magnetic_order": "none"}, "notes_on_the_results": {"notes": ["The gradient at Pd1 and Pd2 is what is left of large parts that cancel. In our repeats of gradients over 0.3 × 10²¹ V/m² that passed our other checks, our DFT code's and VASP's sizes differed by over a quarter at 3 of 36 sites of Pd and 12 of 55 of Pt.", "At Pd1, Pd2, Ge, Si1, Si2 and Si3, a coarser mesh of k-points may change the gradient by up to a quarter, or by 0.04 × 10²¹ V/m² where it is small."]}, "run_times": {"this_property": ["Our DFT code, r²SCAN single point with electric field gradients (10 atoms, 2,250 k-points): 24 s on 16 vCPUs (AMD EPYC).", "Our DFT code, r²SCAN single point with electric field gradients (10 atoms, 1,024 k-points): 33 s on 4 vCPUs (AMD EPYC).", "Together these used 8.6 vCPU-minutes."]}}